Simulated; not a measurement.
{"material": "amorphous Si₉₁N₉ at 2.519 g/cm³", "family": "covalent amorphous films", "design": {"base": "Si", "second": "N", "second_percent": 9, "third": null, "third_percent": 0, "fourth": null, "fourth_percent": 0, "packing": 105}, "nominal_atomic_percent": {"N": 9.0, "Si": 91.0}, "method": "One cell of this glass, which learned potentials quenched from the melt and DFT then relaxed. One cell's values scatter about the glass's. Springs hindered gas molecules from forming while it was hot, and where there is Si they also hinder any O from bonding to C or H. The density is an input. So fast a quench leaves far more dangling bonds than a real film has, and the composition may really crystallise or unmix. VASP then calculated the cells in r²SCAN+rVV10 at one k-point, without spin. A cell counts as relaxed if no force is over 0.15 eV/Å. A learned potential proposes how the ions follow a strain or a field, and directions in which it slides are pinned. That can leave one cell's modulus a fifth too high. The moduli are Voigt's averages, an upper bound. Neighbours are counted within 0.4 Å of the sum of their covalent radii but not across four-membered rings, and their means are over the atoms other than hydrogen. The mean bond length averages each kind of bond's median, and leaves out bonds to hydrogen. The formation energy is from the elements' crystals and molecules, whose runs had their own cutoff and k-meshes, with no correction. The electrons' responses are plain r²SCAN's. The spectrum is of independent electrons on a finer mesh, with the empty bands raised by HSE06's shift. The index is at 633 nm, from ε∞ in a finite field, with that spectrum's dispersion. A defect's absorption can pull a cell's index below √ε∞.", "check_against_measurements": {"summary": "Against measurements on deposited films, at their measured densities, this method's mean error, and its root-mean-square error in a change, were: Young's modulus 15% high and 31% (9 cases, and 4 with no value); index 31% high and 76% (10 cases, and 7 with no value); dielectric constant κ 4% low and 23% (13 cases, and 1 with no value). Over amorphous materials of all sorts, they were 1% high and 2% for 50 bond lengths, and 1% high and 13% for 53 coordination numbers. The index did no better than predicting no change. No formation energy or thermal conductivity was compared.", "properties": {"Young's modulus": {"bar": "missed, with an error in a change of 31%, against a bar of 22% and 143% for predicting no change", "least_change_taken_as_resolved": "37%"}, "dielectric constant κ": {"bar": "missed, with an error in a change of 23%, against a bar of 15% and 40% for predicting no change", "least_change_taken_as_resolved": "27%"}, "mean bond length": {"bar": "missed, with an error in a change of 2.7% among films, against a bar of 2% and 22% for predicting no change", "least_change_taken_as_resolved": "4%"}, "mean coordination number": {"bar": "missed, with an error in a change of 13% (15% among films), against a bar of 10% and 69% for predicting no change", "least_change_taken_as_resolved": "17%"}}, "failed": {"refractive index": "an error in a change of 76%, against a bar of 3.5% and 18% for predicting no change"}}, "doubts": ["Its gap in r²SCAN is under 0.25 eV on the spectrum's finer mesh, and defect levels often inflate such a cell's ε∞, which here is 16.0."], "atoms_in_the_cell": {"N": 10, "Si": 94}, "density_g_per_cm3": 2.519, "youngs_modulus_gpa": 130.886, "mean_coordination": 3.904, "mean_bond_length_angstrom": 2.257, "formation_energy_ev_per_atom": 0.106, "pressure_gpa": 2.552, "bulk_modulus_gpa": 91.077, "shear_modulus_gpa": 51.919, "electronic_dielectric_constant": 16.031, "hse06_gap_between_levels_at_gamma_ev": 0.626, "failures": [], "structure_from_the_learned_potential": {"cubic_cell_side_angstrom": 12.237, "positions_angstrom": {"N": [[3.279, 7.059, 0.579], [8.963, 5.059, 5.114], [0.162, 11.594, 5.027], [7.054, 11.835, 9.09], [8.767, 7.527, 6.351], [4.516, 10.796, 9.623], [10.238, 9.758, 5.443], [2.826, 11.075, 4.133], [0.521, 7.217, 11.946], [8.931, 5.078, 7.94]], "Si": [[4.468, 7.773, 10.03], [2.523, 1.252, 10.979], [10.31, 3.939, 5.034], [9.503, 0.362, 3.826], [11.032, 10.811, 4.273], [2.51, 1.852, 8.639], [10.329, 9.318, 10.457], [0.394, 0.257, 10.824], [4.13, 1.557, 5.143], [12.032, 9.367, 2.703], [8.918, 1.307, 11.52], [8.719, 0.144, 9.46], [0.315, 8.444, 10.666], [5.021, 8.439, 2.747], [6.2, 2.598, 4.743], [3.009, 7.278, 8.332], [10.383, 10.899, 8.758], [4.844, 2.807, 1.324], [5.077, 5.578, 10.437], [2.816, 5.5, 3.9], [1.829, 6.194, 0.291], [11.432, 5.698, 2.494], [7.733, 3.117, 10.57], [5.719, 9.335, 6.817], [8.675, 7.804, 3.133], [3.093, 1.318, 1.148], [2.015, 4.208, 5.656], [8.316, 5.863, 6.519], [9.852, 8.101, 5.106], [8.053, 5.562, 3.669], [4.011, 0.616, 7.305], [0.915, 8.216, 8.35], [6.818, 2.209, 2.442], [0.351, 1.607, 7.735], [0.902, 10.816, 1.353], [12.117, 5.078, 5.998], [12.01, 6.174, 8.047], [8.69, 7.98, 9.467], [9.683, 10.42, 0.218], [11.208, 6.82, 0.437], [0.272, 1.038, 5.481], [11.413, 12.142, 0.573], [5.945, 5.707, 6.532], [8.363, 0.674, 1.695], [1.547, 10.558, 5.201], [6.565, 6.574, 11.951], [5.68, 11.8, 0.083], [7.551, 10.817, 1.195], [4.42, 10.122, 1.21], [8.137, 4.844, 12.104], [1.182, 8.427, 4.32], [4.395, 7.472, 6.426], [11.681, 2.192, 1.324], [8.27, 3.979, 2.015], [4.544, 4.726, 2.616], [6.172, 10.804, 10.228], [9.318, 10.521, 6.723], [7.062, 9.448, 3.105], [5.62, 2.648, 9.791], [4.162, 3.588, 11.402], [1.53, 2.65, 2.202], [4.817, 6.628, 1.325], [10.977, 1.843, 10.435], [1.974, 2.229, 4.466], [10.185, 1.785, 8.184], [1.74, 10.265, 7.557], [7.402, 1.968, 6.693], [9.891, 5.999, 9.083], [3.566, 11.413, 10.939], [4.047, 10.609, 7.954], [5.982, 4.866, 4.392], [1.354, 4.994, 2.223], [3.47, 8.571, 11.983], [6.673, 8.429, 10.476], [0.286, 11.74, 8.629], [1.737, 10.031, 11.571], [10.282, 1.713, 5.631], [10.206, 8.556, 1.525], [2.877, 11.463, 2.368], [10.425, 3.597, 2.702], [1.776, 5.382, 9.031], [11.755, 6.842, 4.576], [1.9, 4.368, 11.111], [11.906, 3.577, 11.597], [8.045, 12.16, 5.615], [4.435, 11.769, 4.165], [10.256, 5.259, 11.289], [6.101, 0.904, 8.331], [3.011, 3.933, 7.766], [7.995, 8.742, 7.381], [5.216, 4.456, 8.354], [8.586, 3.41, 8.317], [3.397, 7.698, 4.307], [6.313, 10.663, 4.969]]}}, "structure_relaxed_by_dft": {"cubic_cell_side_angstrom": 12.237, "positions_angstrom": {"N": [[3.276, 7.079, 0.602], [8.952, 5.06, 5.106], [0.159, 11.588, 4.949], [7.052, 11.798, 9.09], [8.787, 7.516, 6.37], [4.507, 10.789, 9.623], [10.243, 9.756, 5.435], [2.834, 11.136, 4.144], [0.513, 7.212, 11.947], [8.903, 5.064, 7.952]], "Si": [[4.447, 7.791, 10.016], [2.552, 1.297, 10.947], [10.291, 3.916, 5.032], [9.501, 0.348, 3.81], [11.011, 10.792, 4.235], [2.533, 1.803, 8.542], [10.347, 9.33, 10.476], [0.412, 0.333, 10.806], [4.158, 1.726, 5.032], [12.02, 9.314, 2.691], [8.911, 1.281, 11.524], [8.715, 0.18, 9.4], [0.31, 8.448, 10.663], [5.007, 8.449, 2.708], [6.302, 2.634, 4.723], [2.954, 7.263, 8.35], [10.409, 10.907, 8.768], [4.857, 2.773, 1.323], [5.054, 5.589, 10.421], [2.828, 5.508, 3.903], [1.828, 6.199, 0.312], [11.384, 5.721, 2.487], [7.736, 3.074, 10.564], [5.768, 9.267, 6.886], [8.644, 7.824, 3.129], [3.07, 1.33, 1.187], [2.005, 4.244, 5.663], [8.312, 5.854, 6.517], [9.842, 8.098, 5.096], [8.059, 5.591, 3.653], [4.042, 0.565, 7.167], [0.875, 8.247, 8.334], [6.841, 2.234, 2.427], [0.387, 1.646, 7.657], [0.875, 10.762, 1.348], [12.089, 5.065, 5.999], [12.012, 6.175, 8.051], [8.718, 7.981, 9.504], [9.7, 10.455, 0.225], [11.179, 6.814, 0.416], [0.245, 1.028, 5.43], [11.462, 12.167, 0.567], [5.945, 5.687, 6.53], [8.376, 0.693, 1.705], [1.515, 10.54, 5.176], [6.541, 6.529, 11.952], [5.701, 11.776, 0.066], [7.574, 10.842, 1.221], [4.386, 10.151, 1.196], [8.133, 4.815, 12.082], [1.19, 8.406, 4.319], [4.38, 7.438, 6.46], [11.689, 2.204, 1.349], [8.277, 4.0, 2.003], [4.535, 4.697, 2.616], [6.173, 10.759, 10.234], [9.35, 10.527, 6.739], [7.028, 9.468, 3.116], [5.613, 2.602, 9.77], [4.182, 3.57, 11.402], [1.53, 2.705, 2.205], [4.815, 6.598, 1.333], [10.938, 1.878, 10.443], [1.932, 2.268, 4.46], [10.273, 1.837, 8.199], [1.754, 10.286, 7.538], [7.434, 1.965, 6.717], [9.893, 5.999, 9.075], [3.542, 11.444, 10.918], [4.073, 10.553, 7.956], [5.99, 4.897, 4.372], [1.324, 5.042, 2.251], [3.451, 8.576, 11.971], [6.679, 8.38, 10.476], [0.3, 11.794, 8.617], [1.724, 10.01, 11.563], [10.253, 1.696, 5.645], [10.175, 8.552, 1.508], [2.801, 11.452, 2.368], [10.43, 3.614, 2.703], [1.783, 5.322, 9.003], [11.75, 6.832, 4.577], [1.903, 4.371, 11.126], [11.906, 3.576, 11.617], [8.077, 12.166, 5.644], [4.341, 11.752, 4.725], [10.256, 5.244, 11.276], [6.096, 0.852, 8.298], [3.04, 3.894, 7.74], [8.057, 8.74, 7.423], [5.228, 4.451, 8.357], [8.608, 3.382, 8.331], [3.423, 7.708, 4.309], [6.339, 10.63, 5.053]]}}, "run_times": ["melt and quenches on learned NEPs in LAMMPS, and an anneal on PET-MAD-S 1.6, 6 runs (97 to 104 atoms): 3,754 to 4,125 s each on 4 vCPUs (AMD EPYC).", "r²SCAN+rVV10 relaxation in VASP, 6 runs (97 to 104 atoms): 510 to 1,634 s each on 16 vCPUs (AMD EPYC, Intel Xeon).", "r²SCAN response to a field in VASP, 2 runs (98 to 104 atoms): 2,443 to 2,657 s each on 16 vCPUs (AMD EPYC).", "r²SCAN+rVV10 force constants in VASP, 2 runs (98 to 104 atoms): 1,173 to 1,296 s each on 16 vCPUs (AMD EPYC).", "r²SCAN+rVV10 elastic constants in VASP, 6 runs (97 to 104 atoms): 806 to 2,035 s each on 16 vCPUs (AMD EPYC, Intel Xeon).", "HSE06 levels in VASP, 4 runs (98 to 104 atoms): 137 to 183 s each on 16 vCPUs (AMD EPYC, Intel Xeon).", "r²SCAN optical spectrum in VASP, 4 runs (98 to 104 atoms): 435 to 630 s each on 16 vCPUs (Intel Xeon).", "r²SCAN response to a field in VASP, with no result, 2 runs: 95 to 131 s each on 16 vCPUs (AMD EPYC)."]}